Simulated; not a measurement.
{"formula": "Ba4SnI4", "space_group": "C2/m", "property": "orbital make-up of the electronic states", "method": {"name": "r²SCAN+rVV10, with Löwdin's projections of the states", "program": "our DFT code", "known_error": "In our tests on 61 crystals, our DFT code and VASP agreed within 0.05 eV on a centre and 1 point on a share nine times in ten, but another choice of orbitals often changes a share by 10 to 60% of itself, and typically moves a centre by 0.1 eV, or by 0.3 for an early metal's d and 0.7 for a metal's p."}, "notes": ["Our DFT code projects the states on free atoms' orbitals, made orthogonal by Löwdin's method, and our own script averages over energy, so counts and shares are approximate.", "A shell's centre is the mean energy of the middle 80% of its filled states, over all its element's atoms, and its marks are the means around their 10% and 90% points. Its count includes its share of the bonds, so a formally empty shell has one too.", "Energies are from the valence-band top, and states are counted down to −17 eV. A shell may have gaps between its marks, so its centre is a mean and needn't be a level. Weight in a distant band can pull a mark far out, and the centre too.", "The shares of the highest filled and the lowest empty state are means over any states that are degenerate with them. Those within 0.3 eV can differ, since a flatter band nearby can outweigh that state.", "The rest of the states lies in shells that aren't named, such as most elements' outer s, or in no orbital, as between the atoms. Most metals' empty p shells aren't projected on, so their neighbours' counts and shares take in part of that weight.", "The empty d shell of Ba is projected on for the shares, and not for the counts.", "The d shell of Ba is wide enough to take in part of the neighbours' states, so its weight in the filled states can be too high.", "These states are calculated without spin–orbit coupling, which would split Ba 5p, I 5p and Sn 5p."], "caution": "The crystal's structure or ground state is in some doubt; see the notes after the results.", "structure": {"cell": {"a": 16.791, "b": 5.067, "c": 11.564, "beta": 116.97}, "sites": [["Ba", "4i", 0.1825, 0, 0.2852], ["Ba", "4i", 0.415, 0, 0.1099], ["Sn", "2a", 0, 0, 0], ["I", "4i", 0.2084, 0, 0.8061], ["I", "4i", 0.3904, 0, 0.575]], "relaxed_in": "r²SCAN+rVV10", "starting_structure": "a calculated one from the Alexandria database"}, "values": {"filled_shells": {"Ba 5p": {"electrons_per_atom": 6.0, "centre_eV": -14.43, "lower_mark_eV": -15.1, "upper_mark_eV": -13.9}, "Sn 5s": {"electrons_per_atom": 1.7, "centre_eV": -5.99, "lower_mark_eV": -6.3, "upper_mark_eV": -5.5}, "Sn 5p": {"electrons_per_atom": 4.6, "centre_eV": -0.54, "lower_mark_eV": -1.5, "upper_mark_eV": -0.2}, "I 5p": {"electrons_per_atom": 5.7, "centre_eV": -4.38, "lower_mark_eV": -4.9, "upper_mark_eV": -3.9}}, "shares_within_0.3_eV_of_the_valence_band_top_percent": {"Sn 5p": 53, "Ba 5d": 42, "I 5p": 1, "the rest": 4}, "shares_within_0.3_eV_of_the_conduction_band_bottom_percent": {"Ba 5d": 91, "I 5p": 2, "Sn 5p": 2, "the rest": 5}, "shares_of_the_highest_filled_state_percent": {"Sn 5p": 53, "Ba 5d": 44, "I 5p": 2, "the rest": 2}, "shares_of_the_lowest_empty_state_percent": {"Ba 5d": 93, "I 5p": 1, "the rest": 6}}, "ground_state": {"method": "r²SCAN+rVV10", "program": "our DFT code", "energy_above_hull_meV_per_atom": 18, "magnetic_order": "none"}, "notes_on_the_results": {"notes": ["The highest energy at which Ba 5p holds most of the states is −13.81 eV, with no empty range between that and the next filled states.", "The remaining notes are on the crystal's structure and ground state.", "In r²SCAN+rVV10, a gap as narrow as this crystal's is often half the real one, or less."]}, "run_times": {"this_property": ["Our DFT code, r²SCAN+rVV10 single point with density of states, 2 runs (9 atoms, 7×7×7 k-mesh, 12×12×12 k-mesh for the density of states): 80 s to 2.8 min each on 16 vCPUs.", "Of these, the runs added for the analysis of the shells (methods run: r²SCAN+rVV10) used 44 vCPU-minutes.", "Of these, the runs added for the analysis of the band edges (methods run: r²SCAN+rVV10) used 21 vCPU-minutes.", "A calculation may also rest on runs that weren't added for it."]}}